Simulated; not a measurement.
{"formula": "ScZr4Cu", "space_group": "P4/mmm", "property": "relaxed structure and formation energy", "method": {"name": "r²SCAN", "program": "dft", "known_error": "On alloys and other crystals with few anions or none in our tests, it missed measured formation enthalpies by 0.05 eV per atom and volumes by 1.5% on average. Its competing phases and elements may have used any of our builds. Put on one zero, their energies agreed within 0.13 meV per atom in nine of ten, but about one magnetic run in fifty ended in another state."}, "notes": ["A learned potential took the relaxation's first steps, and DFT finished it. No distortion of lower symmetry was looked for, except any that an order of spins or orbitals brings, so the crystal may be unstable against one.", "The hull is built from a list of measured and predicted phases of these elements, in the same method. Most of those were relaxed by a learned potential and then loosely by DFT, which in a few left the potential's cell as it was.", "In our tests the cohesive energies of 22 transition metals missed by 0.4 eV per atom on average, and a compound carries its elements' errors in proportion.", "The states at the Fermi level are averaged over about 0.1 eV.", "A label such as Zr1 counts that element's sites, in the structure's order.", "The formation energy is relative to hcp Sc (ferromagnetic in r²SCAN, unlike the real metal; the moments lower that metal by about 40 meV per Sc atom), ω-Zr (lower in r²SCAN than its usual form) and fcc Cu.", "Our list of phases has no other structure of this formula, so none was compared."], "caution": "Some of these results are doubtful; see the notes after them.", "structure": {"cell": {"a": 3.209, "c": 12.583}, "sites": [["Sc", "1a", 0, 0, 0], ["Zr", "2g", 0, 0, 0.364], ["Zr", "2h", 0.5, 0.5, 0.1901], ["Cu", "1d", 0.5, 0.5, 0.5]], "relaxed_in": "r²SCAN", "before_relaxation": {"source": "a calculated one from the Alexandria database", "space_group": "P4/mmm", "cell": {"a": 3.215, "c": 12.522}, "sites": [["Sc", "1a", 0, 0, 0], ["Zr", "2g", 0, 0, 0.3613], ["Zr", "2h", 0.5, 0.5, 0.1858], ["Cu", "1d", 0.5, 0.5, 0.5]]}}, "values": {"formation_energy_eV_per_atom": -0.024, "energy_above_hull_meV_per_atom": 67, "cohesive_energy_eV_per_atom": 5.14, "band_gap_eV": 0.0, "states_at_fermi_level_per_eV_per_atom": 0.99, "unenhanced_sommerfeld_coefficient_mJ_per_K2_per_mol_of_atoms": 2.32, "density_g_per_cm3": 6.07, "volume_Å3_per_atom": 21.59, "magnetic_order": "antiferromagnetic", "kind_of_order_is_decided_in_this_method": false, "net_moment_μB_per_formula_unit": 0.0, "dimensions_of_bonding": 3, "is_polar": false, "nearest_neighbours_Å": {"Zr–Cu": 2.84, "Zr–Zr": 3.15, "Sc–Sc": 3.21}, "neighbours": {"Sc": "4 Sc at 3.21 Å and 8 Zr at 3.30 Å [cuboctahedron]", "Zr1": "4 Cu at 2.84 Å and 9 Zr (4 at 3.15, 4 at 3.21 and 1 at 3.42 Å)", "Zr2": "8 Zr (4 at 3.15 and 4 at 3.21 Å) and 4 Sc at 3.30 Å [cuboctahedron]", "Cu": "8 Zr at 2.84 Å and 4 Cu at 3.21 Å [distorted cuboctahedron]"}, "lowest_mixture_of_other_formulas": [{"formula": "ScZr8", "space_group": "P6/mmm", "share_of_atoms": 0.6, "formation_energy_eV_per_atom": -0.02, "structure_is_by_analogy": true}, {"formula": "ScCu", "space_group": "Pm-3m", "share_of_atoms": 0.2, "formation_energy_eV_per_atom": -0.27, "structure_is_from": "the Materials Project"}, {"formula": "Zr2Cu", "space_group": "I4/mmm", "share_of_atoms": 0.2, "formation_energy_eV_per_atom": -0.128, "structure_is_from": "the Materials Project"}], "energy_above_that_mixture_meV_per_atom": 67}, "notes_on_the_results": {"notes": ["The magnetic order is undecided, since the lowest states are too close to rank with confidence. DFT often gives a metal weak moments that the real one lacks, so this one's may not be real."]}, "run_times": {"relaxation_and_ground_state": ["The learned potential PET-MAD, first guess at the structure, which DFT may not use (6 atoms): 9 s on 4 vCPUs (AMD EPYC).", "r²SCAN single point, 9 runs: from 7 s (6 atoms, 256 k-points, light settings) to 46 s (12 atoms, 128 k-points, spin-polarised, light settings) on 4 vCPUs, summing to 3.8 min.", "r²SCAN single point, 2 runs (spin-polarised): 20 s (12 atoms, 338 k-points) and 45 s (24 atoms, 64 k-points, light settings) on 16 vCPUs (AMD EPYC).", "r²SCAN relaxation, 3 runs (spin-polarised): from 14 s (6 atoms, 288 k-points, 5 steps) to 29 s (12 atoms, 338 k-points, 4 steps) on 16 vCPUs (AMD EPYC), summing to 59 s.", "r²SCAN single point with band energies (12 atoms, 338 k-points, bands at 102 k-points, spin-polarised): 30 s on 16 vCPUs (AMD EPYC).", "Together these used 57 vCPU-minutes."]}}